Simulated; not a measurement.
{"formula": "Mg4In5Al", "space_group": "P4/m", "property": "electric field gradients and quadrupole couplings", "method": {"name": "r²SCAN", "program": "dft", "known_error": "In our tests on 74 crystals, 83 quadrupole couplings of various elements lay typically 10% from the measured ones, and within 25% four times in five, though small ones can be far off."}, "notes": ["The gradients are for atoms at rest. Vzz is the tensor's principal value of largest size. A coupling is the size of eQVzz/h, for the isotope's tabulated quadrupole moment Q (Stone, IAEA, INDC(NDS)-0833, 2021). A site's number counts its element's sites in the structure's order.", "Spin–orbit coupling is left out, which can move the gradients at and beside In. In our tests it moved some heavy elements' by next to nothing, and Bi's in Bi₂Se₃ by over half.", "At Mg, In1 and In2, a coarser mesh of k-points may change the gradient by up to a quarter, or by 0.04 × 10²¹ V/m² where it is small."], "caution": "Some of these results are doubtful; see the notes after them.", "values": {"sites": {"Mg": {"Vzz_1e21_V_per_m2": 0.2, "asymmetry": 0.83, "isotope": "25Mg", "quadrupole_coupling_size_MHz": 0.962, "highest_NQR_line_MHz": 0.262}, "In1": {"Vzz_1e21_V_per_m2": 1.88, "asymmetry": 0.0, "isotope": "115In", "quadrupole_coupling_size_MHz": 35.2, "highest_NQR_line_MHz": 5.86}, "In2": {"Vzz_1e21_V_per_m2": 4.12, "asymmetry": 0.74, "isotope": "115In", "quadrupole_coupling_size_MHz": 76.9, "highest_NQR_line_MHz": 12.2}, "Al": {"Vzz_1e21_V_per_m2": -0.76, "asymmetry": 0.0, "Vzz_axis": "along c", "isotope": "27Al", "quadrupole_coupling_size_MHz": 2.7, "highest_NQR_line_MHz": 0.809}}}, "structure": {"cell": {"a": 7.158, "c": 4.396}, "sites": [["Mg", "4j", 0.2071, 0.3974, 0], ["In", "1a", 0, 0, 0], ["In", "4k", 0.1141, 0.6877, 0.5], ["Al", "1d", 0.5, 0.5, 0.5]], "relaxed_in": "r²SCAN", "starting_structure": "a calculated one, made by putting other elements into a structure from the Materials Project or the Crystallography Open Database and relaxing it with the learned potential PET-OMat"}, "ground_state": {"method": "r²SCAN", "program": "dft", "energy_above_hull_meV_per_atom": 47, "magnetic_order": "none"}, "notes_on_the_results": {"notes": ["By Löwdin's projections, Al's p orbital along the axis of Vzz holds 1.10 electrons, and the two across it 0.81 each on average. These counts move charge from anions to cations, so they compare only between sites with like neighbours, and to about 0.03 electron. In our tests such counts followed large changes of a gradient, but not always those of about 10%.", "Where the asymmetry is near 1, Vzz's sign and axis say little."]}, "run_times": {"this_property": ["r²SCAN single point with electric field gradients, 2 runs (10 atoms): 9 s (882 k-points) and 19 s (1,664 k-points) on 16 vCPUs (AMD EPYC).", "r²SCAN single point (10 atoms, 400 k-points): 30 s on 4 vCPUs (Intel Xeon).", "Together these used 9.5 vCPU-minutes."]}}